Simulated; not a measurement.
{"formula": "SrY2MnN4", "space_group": "Cmcm", "property": "orbital make-up of the electronic states", "method": {"name": "r²SCAN, with Löwdin's projections of the states", "program": "our DFT code", "known_error": "In our tests on 61 crystals, our DFT code and VASP agreed within 0.05 eV on a centre and 1 point on a share nine times in ten, but another choice of orbitals often changes a share by 10 to 60% of itself, and typically moves a centre by 0.1 eV, or by 0.3 for an early metal's d and 0.7 for a metal's p."}, "notes": ["Our DFT code projects the states on free atoms' orbitals, made orthogonal by Löwdin's method, and our own script averages over energy, so counts and shares are approximate.", "A shell's centre is the mean energy of the middle 80% of its filled states, over all its element's atoms, and its marks are the means around their 10% and 90% points. Its count includes its share of the bonds, so a formally empty shell has one too.", "What a shell has below the lowest energy that is counted, as in the 2s bands of N, O and F, is left out, so its count can be short.", "Energies are from the Fermi level, and states are counted down to −12 eV. A shell may have gaps between its marks, so its centre is a mean and needn't be a level. Weight in a distant band can pull a mark far out, and the centre too.", "Densities of states are of both spins, and are converged to about 5%, except beside narrow peaks and in dips. Those at the Fermi level are averaged over about 0.1 eV, so beside a steep edge they take in its tail.", "The rest of the states lies in shells that aren't named, such as most elements' outer s, or in no orbital, as between the atoms. Most metals' empty p shells aren't projected on, so their neighbours' counts and shares take in part of that weight.", "The empty d shell of Sr is projected on for the shares, and not for the counts.", "The d shells of Sr and Y are wide enough to take in part of the neighbours' states, so their weight in the filled states and at the Fermi level can be too high.", "The remaining notes are on the crystal's structure and ground state.", "r²SCAN can give a metal moments that are too large, or that the real one lacks, and can choose the wrong order."], "caution": "The crystal's structure or ground state is in some doubt; see the notes after the results.", "values": {"filled_shells": {"Y 4d": {"electrons_per_atom": 1.5, "centre_eV": -3.18, "lower_mark_eV": -5.1, "upper_mark_eV": -1.6}, "Mn 3d": {"electrons_per_atom": 5.1, "centre_eV": -4.06, "lower_mark_eV": -5.7, "upper_mark_eV": -1.1}, "N 2p": {"electrons_per_atom": 4.2, "centre_eV": -3.41, "lower_mark_eV": -5.3, "upper_mark_eV": -1.7}}, "states_at_the_fermi_level_per_eV_per_atom": 0.11, "mean_states_per_eV_per_atom_in_ranges_from_the_fermi_level": {"−1.5 to 0 eV": 0.21, "−0.3 to 0 eV": 0.13, "0 to 0.3 eV": 0.11, "0 to 1.5 eV": 0.38}, "shares_at_the_fermi_level_percent": {"N 2p": 37, "Mn 3d": 37, "Y 4d": 17, "Sr 4d": 3, "the rest": 6}, "states_at_the_fermi_level_per_eV_per_atom_of_its_element": {"Sr 4d": 0.025, "Y 4d": 0.077, "Mn 3d": 0.33, "N 2p": 0.083}}, "structure": {"cell": {"a": 3.446, "b": 11.774, "c": 11.652}, "sites": [["Sr", "4c", 0, 0.098, 0.25], ["Y", "8f", 0, 0.3698, 0.0424], ["Mn", "4c", 0, 0.8252, 0.25], ["N", "4a", 0, 0, 0], ["N", "4c", 0, 0.3997, 0.25], ["N", "8f", 0, 0.2594, 0.6226]], "relaxed_in": "r²SCAN", "starting_structure": "a calculated one from the Alexandria database"}, "ground_state": {"method": "r²SCAN", "program": "our DFT code", "energy_above_hull_meV_per_atom": 65, "magnetic_order": "antiferromagnetic"}, "notes_on_the_results": {"notes": ["Within 1.5 eV of the Fermi level the density of states, per eV and atom and averaged over about 0.1 eV, is highest (0.65) at +1.05 eV. It stays above half of that from +0.48 to +1.38 eV. Within 1.5 eV of the Fermi level it is lowest (0.044) at −0.60 eV.", "The remaining notes are on the crystal's structure and ground state.", "Without a U, r²SCAN may turn an insulating nitride with moments into a metal: in our tests HSE06 opened a gap of over 0.3 eV in 12 of 40 such metals."]}, "run_times": {"this_property": ["Our DFT code, r²SCAN single point with density of states, 2 runs (16 atoms, 363 k-points, 2,400-point k-mesh for the density of states, spin-polarised): 3.4 to 4.2 min each on 16 vCPUs (AMD EPYC).", "Of these, the runs added for the analysis of the shells (methods run: r²SCAN) used 54 vCPU-minutes.", "Of these, the runs added for the analysis of the Fermi level (methods run: r²SCAN) used 67 vCPU-minutes.", "A calculation may also rest on runs that weren't added for it."]}}